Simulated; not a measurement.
{"formula": "CsNp3O9", "space_group": "P6/mmm", "property": "magnetic ground state among collinear orders", "method": {"name": "r²SCAN", "program": "dft", "known_error": "On compounds of Ce, Yb and the actinides in our tests, it told rightly whether a magnet has a net moment or is an antiferromagnet in 29 of 41, and gave moments to 30 of 43 that have no magnetic order."}, "notes": ["The moments are spins alone, and a site's is that within a sphere whose radius is about 0.4 of its atom's shortest bond.", "A label such as O2 counts that element's sites, in the structure's order.", "The values with spin–orbit coupling rest on a further run, with no atom moved and the spins started along c. All the others leave it out. A small change in an actinide's spin doesn't show that the coupling matters little.", "A partly filled 5f shell has several states in r²SCAN, and a calculation can end in one that is up to 0.1 eV per atom above the lowest, with another gap and another ranking of the magnetic orders.", "The moments on neptunium are the spins alone, without the orbital moment, which opposes the spin and is usually as large or larger. The real moments on neptunium, and their order, may be quite different, or they may vanish.", "The fillings of the 5f orbitals in these states weren't compared, so some of the difference between them may not be a coupling of the spins.", "r²SCAN puts the filled 5f levels of neptunium too high and the empty ones too low, so the real gap may be much wider than r²SCAN's, as it was by 1.5 to 2 eV in our tests of three dioxides.", "The ground state's two gaps alone don't show whether spin–orbit coupling has inverted the bands.", "With spin–orbit coupling a gap in r²SCAN is usually too narrow, unless the bands are inverted, so it needn't be nearer the real one than the gap without."], "caution": "Some of these results are doubtful; see the notes after them.", "structure": {"cell": {"a": 7.98, "c": 4.13}, "sites": [["Cs", "1a", 0, 0, 0], ["Np", "3g", 0.5, 0, 0.5], ["O", "3f", 0.5, 0, 0], ["O", "6m", 0.2065, 0.413, 0.5]], "relaxed_in": "r²SCAN", "starting_structure": "a calculated one from the Alexandria database"}, "values": {"magnetic_order": "antiferromagnetic", "kind_of_order_is_decided_in_this_method": false, "net_moment_μB_per_formula_unit": 0.0, "site_moments_μB": {"Np": [1.8, -1.8, 1.03, -1.03], "O2": [0.06, -0.06, 0.0]}, "with_spin_orbit": {"sizes_of_spin_moments_μB": {"Np": {"from": 0.95, "to": 1.59}}}, "without_it_on_the_same_k_points": {"sizes_of_spin_moments_μB": {"Np": {"from": 1.03, "to": 1.8}}}, "list_of_orders": [{"order": "parallel spins", "energy_meV_per_magnetic_atom": 0}, {"order": "spins opposed in 2/3 of the Np–Np pairs at 3.99 Å, none at 4.13 Å and 2/3 at 6.91 Å", "energy_meV_per_magnetic_atom": 12.8}, {"order": "spins opposed in 2/3 of the Np–Np pairs at 3.99 Å, none at 4.13 Å and 1/3 at 6.91 Å", "energy_meV_per_magnetic_atom": 14.4}, {"order": "spins opposed in none of the Np–Np pairs at 3.99 Å, all at 4.13 Å and none at 6.91 Å", "energy_meV_per_magnetic_atom": 17.8}, {"order": "the ground state's order (spins opposed in 2/3 of the Np–Np pairs at 3.99 Å, all at 4.13 Å and 1/3 at 6.91 Å)", "energy_meV_per_magnetic_atom": 42}]}, "ground_state": {"method": "r²SCAN", "program": "dft", "energy_above_hull_meV_per_atom": 7}, "notes_on_the_results": {"notes": ["By their coarse meshes of k-points, the list's energies can be several meV off.", "The magnetic order is undecided, since the lowest states are too close to rank with confidence. One of them has a net moment of 1.4 μB per formula unit, and the values are for another. Spins are opposed in 2/3 of the Np–Np pairs at 3.99 Å and in all at 4.13 Å. The pairs that O bridges at over 140° are Np–O–Np at 3.99 Å (146°), 2/3 opposed; and Np–O–Np at 4.13 Å (180°), all opposed.", "This is the lowest state found from nine collinear starts. The list's distances and energies, per Np, are from rougher runs with fewer k-points, on the structure relaxed from parallel spins. With the two compared states relaxed and with the full k-points, this state lies 23 meV per Np below parallel spins. The list leaves out further states, from +18.7 up. In the list, the states at 0, +12.8, +14.4 and +42 are metals.", "In its magnetic order, a distortion strains the crystal by up to 0.7% and shifts atoms by up to 0.07 Å, which is averaged out in the structure that is given. Before that averaging, 2/3 of Np has 6 O (2 at 2.02, 2 at 2.07 and 2 at 2.08 Å) and 1/3 has 6 O (2 at 2.07 and 4 at 2.15 Å)."]}}